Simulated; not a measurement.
{"formula": "YbCuW2O8", "space_group": "P2/c", "property": "plasma frequency and Fermi velocity", "method": {"name": "r²SCAN", "program": "The DFT code and BoltzTraP2 26.3.1", "known_error": "In our tests on 28 metals, its plasma frequencies missed the measured ones by 13% in the median and were mostly too high, most of all in the magnets Fe and FeSn, at 1.7 and 2.6 times the measured."}, "notes": ["BoltzTraP2 interpolated the bands from 545 irreducible k-points. The sums over the Fermi surface are at 300 K, without spin–orbit coupling. The plasma frequency is Drude's, unscreened. All electrons are taken to have one mean free path λ, which isn't calculated. Correlations that make electrons heavier are left out.", "These are the figures of the magnetic order that is given, and can change much with that order.", "The remaining notes are on the crystal's structure and ground state.", "r²SCAN binds trivalent Yb too weakly, by about 0.6 eV for each Yb atom beyond its usual error, and divalent YbCl₂ by 0.4, in our tests against measurement. It also puts Yb's filled 4f levels too high, which narrows the gap of a compound of divalent Yb or closes it.", "r²SCAN can give a metal moments that are too large, or that the real one lacks, and can choose the wrong order."], "caution": "The crystal's structure or ground state is in some doubt; see the notes after the results.", "structure": {"cell": {"a": 4.956, "b": 5.938, "c": 10.873, "beta": 114.53}, "sites": [["Yb", "2e", 0, 0.1738, 0.25], ["Cu", "2f", 0.5, 0.7785, 0.25], ["W", "4g", 0.2391, 0.3246, 0.9868], ["O", "4g", 0.1567, 0.4103, 0.61], ["O", "4g", 0.2169, 0.1326, 0.1084], ["O", "4g", 0.2767, 0.1421, 0.8623], ["O", "4g", 0.345, 0.3898, 0.4033]], "relaxed_in": "r²SCAN", "starting_structure": "a measured one from the Crystallography Open Database"}, "values": {"plasma_frequency_eV": 0.5, "rms_fermi_velocity_1e5_m_per_s": 0.43, "resistivity_times_mean_free_path_1e-16_ohm_m2": 99.1, "lowest_plasma_frequency_eV": 0.32, "highest_plasma_frequency_eV": 0.65, "resistivity_times_mean_free_path_along_best_axis_1e-16_ohm_m2": 68.0, "resistivity_times_mean_free_path_along_worst_axis_1e-16_ohm_m2": 185, "spin_polarisation_of_current_percent": -100}, "ground_state": {"method": "r²SCAN", "program": "dft", "energy_above_hull_meV_per_atom": 0, "magnetic_order": "ferromagnetic", "kind_of_order_is_decided_in_this_method": false}, "notes_on_the_results": {"notes": ["The plasma frequency is 0.65 eV along c, 0.48 normal to the bc plane and 0.32 along b, with a root mean square of 0.50.", "The resistivity times λ is 68.0 × 10⁻¹⁶ Ω m² at 18° from c, 98.2 at 18° from the normal to the bc plane and 185 along b, with a harmonic mean of 99.1.", "The mean plasma frequency is 0.00 eV for the majority spin and 0.50 eV for the minority spin, which add in squares. In these sums the two spins have 0.00 and 0.64 states per eV and atom. With one relaxation time, the current's spin polarisation is 100%, in favour of the minority spin.", "The remaining notes are on the crystal's structure and ground state.", "The magnetic order is undecided, since the lowest states are too close to rank with confidence.", "The ground state's Fermi level lies about 0.2 eV below a gap of about 1.3 eV, with 2 holes between them for every 24 atoms.", "With an open 4f shell on Yb, the crystal may really have a gap: in our tests r²SCAN left none in NaYbS₂, to which HSE06 gave 2.2 eV."]}, "run_times": {"this_property": ["r²SCAN single point with band energies, 6 runs (24 atoms, 384 k-points, spin-polarised): from 5.6 min (bands at 320 k-points) to 7.2 min (bands at 84 k-points) on 16 vCPUs (AMD EPYC), summing to 38 min.", "BoltzTraP2, band interpolation and Boltzmann transport, 3 runs (24 atoms, 4 bands): from 3 s (84 irreducible k-points) to 5 s (545 irreducible k-points) on 4 vCPUs (AMD EPYC), summing to 11 s.", "Together these used 10 vCPU-hours."]}}